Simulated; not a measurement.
{"formula": "MnRhPtZn", "space_group": "F-43m", "property": "plasma frequency and Fermi velocity", "method": {"name": "r²SCAN", "program": "The DFT code and BoltzTraP2 26.3.1", "known_error": "In our tests on 28 metals, its plasma frequencies missed the measured ones by 13% in the median and were mostly too high, most of all in the magnets Fe and FeSn, at 1.7 and 2.6 times the measured."}, "notes": ["BoltzTraP2 interpolated the bands from 1909 irreducible k-points. The sums over the Fermi surface are at 300 K, without spin–orbit coupling, averaged over magnetic domains. The plasma frequency is Drude's, unscreened. All electrons are taken to have one mean free path λ, which isn't calculated. Correlations that make electrons heavier are left out.", "These are the figures of the magnetic order that is given, and can change much with that order.", "The remaining notes are on the crystal's structure and ground state.", "r²SCAN can give a metal moments that are too large, or that the real one lacks, and can choose the wrong order."], "caution": "The crystal's structure or ground state is in some doubt; see the notes after the results.", "structure": {"cell": {"a": 6.074}, "sites": [["Mn", "4a", 0, 0, 0], ["Rh", "4c", 0.25, 0.25, 0.25], ["Pt", "4d", 0.75, 0.75, 0.75], ["Zn", "4b", 0.5, 0.5, 0.5]], "relaxed_in": "r²SCAN", "starting_structure": "a calculated one from the Open Quantum Materials Database"}, "values": {"plasma_frequency_eV": 3.59, "rms_fermi_velocity_1e5_m_per_s": 4.08, "resistivity_times_mean_free_path_1e-16_ohm_m2": 19.1}, "ground_state": {"method": "r²SCAN", "program": "dft", "energy_above_hull_meV_per_atom": 14, "magnetic_order": "antiferromagnetic"}, "notes_on_the_results": {"notes": ["On their own k-mesh, these sums have 0.42 states per eV and atom at the Fermi level.", "The remaining notes are on the crystal's structure and ground state.", "In its magnetic order, a distortion shifts atoms by up to 0.02 Å, which is averaged out in the structure that is given."]}, "run_times": {"this_property": ["r²SCAN single point with band energies, 14 runs (16 atoms, 1,024 k-points, spin-polarised): from 38 s (bands at 49 k-points) to 2.9 min (bands at 320 k-points) on 16 vCPUs, summing to 26 min.", "BoltzTraP2, band interpolation and Boltzmann transport, 5 runs (16 atoms, 12 bands): from 4 s (49 irreducible k-points) to 36 s (1,909 irreducible k-points) on 4 vCPUs (AMD EPYC), summing to 66 s.", "Together these used 7.1 vCPU-hours."]}}